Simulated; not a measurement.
{"formula": "Sr3Ir4Sn4", "space_group": "I-43m", "property": "plasma frequency and Fermi velocity", "method": {"name": "r²SCAN", "program": "The DFT code and BoltzTraP2 26.3.1", "known_error": "In our tests on 28 metals, its plasma frequencies missed the measured ones by 13% in the median and were mostly too high, most of all in the magnets Fe and FeSn, at 1.7 and 2.6 times the measured."}, "notes": ["BoltzTraP2 interpolated the bands from 84 irreducible k-points. The sums over the Fermi surface are at 300 K, without spin–orbit coupling. The plasma frequency is Drude's, unscreened. All electrons are taken to have one mean free path λ, which isn't calculated. Correlations that make electrons heavier are left out."], "structure": {"cell": {"a": 8.113}, "sites": [["Sr", "6b", 0, 0.5, 0.5], ["Ir", "8c", 0.1248, 0.1248, 0.1248], ["Sn", "8c", 0.3074, 0.3074, 0.3074]], "relaxed_in": "r²SCAN", "starting_structure": "a calculated one from the Materials Project"}, "values": {"plasma_frequency_eV": 2.08, "rms_fermi_velocity_1e5_m_per_s": 2.28, "resistivity_times_mean_free_path_1e-16_ohm_m2": 30.9}, "ground_state": {"method": "r²SCAN", "program": "dft", "energy_above_hull_meV_per_atom": 0, "magnetic_order": "none"}, "run_times": {"this_property": ["r²SCAN single point with band energies, 2 runs (11 atoms, 6×6×6 k-mesh): 18 s (bands at 20 k-points) and 43 s (bands at 47 k-points) on 4 vCPUs (AMD EPYC).", "r²SCAN single point with band energies, 3 runs (11 atoms, 6×6×6 k-mesh): from 17 s (bands at 84 k-points) to 49 s (bands at 320 k-points) on 16 vCPUs (AMD EPYC), summing to 1.7 min.", "BoltzTraP2, band interpolation and Boltzmann transport, 3 runs (11 atoms, 4 bands): from 2 s (20 irreducible k-points) to 2 s (84 irreducible k-points) on 4 vCPUs (AMD EPYC), summing to 6 s.", "Together these used 32 vCPU-minutes."]}}